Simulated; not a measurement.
{"formula": "Ca2MgIn6", "space_group": "P6/mmm", "property": "orbital make-up of the electronic states", "method": {"name": "r²SCAN, with Löwdin's projections of the states", "program": "our DFT code", "known_error": "In our tests on 61 crystals, our DFT code and VASP agreed within 0.05 eV on a centre and 1 point on a share nine times in ten, but another choice of orbitals often changes a share by 10 to 60% of itself, and typically moves a centre by 0.1 eV, or by 0.3 for an early metal's d and 0.7 for a metal's p."}, "notes": ["Our DFT code projects the states on free atoms' orbitals, made orthogonal by Löwdin's method, and our own script averages over energy, so counts and shares are approximate.", "A shell's centre is the mean energy of the middle 80% of its filled states, over all its element's atoms, and its marks are the means around their 10% and 90% points. Its count includes its share of the bonds, so a formally empty shell has one too.", "Energies are from the Fermi level, and states are counted down to −17 eV. A shell may have gaps between its marks, so its centre is a mean and needn't be a level. Weight in a distant band can pull a mark far out, and the centre too.", "Densities of states are of both spins, and are converged to about 5%, except beside narrow peaks and in dips. Those at the Fermi level are averaged over about 0.1 eV, so beside a steep edge they take in its tail.", "The rest of the states lies in shells that aren't named, such as most elements' outer s, or in no orbital, as between the atoms. Most metals' empty p shells aren't projected on, so their neighbours' counts and shares take in part of that weight.", "The empty d shell of Ca is projected on for the shares, and not for the counts.", "The d shell of Ca is wide enough to take in part of the neighbours' states, so its weight at the Fermi level can be too high.", "These states are calculated without spin–orbit coupling, which would split In 5p."], "structure": {"cell": {"a": 8.735, "c": 3.527}, "sites": [["Ca", "2c", "1/3", "2/3", 0], ["Mg", "1a", 0, 0, 0], ["In", "6k", 0.3295, 0, 0.5]], "relaxed_in": "r²SCAN", "starting_structure": "a calculated one from the Alexandria database"}, "values": {"filled_shells": {"In 5s": {"electrons_per_atom": 1.2, "centre_eV": -5.74, "lower_mark_eV": -8.3, "upper_mark_eV": -1.6}, "In 5p": {"electrons_per_atom": 2.4, "centre_eV": -2.9, "lower_mark_eV": -6.8, "upper_mark_eV": -0.6}}, "states_at_the_fermi_level_per_eV_per_atom": 0.4, "mean_states_per_eV_per_atom_in_ranges_from_the_fermi_level": {"−1.5 to 0 eV": 0.39, "−0.3 to 0 eV": 0.42, "0 to 0.3 eV": 0.41, "0 to 1.5 eV": 0.45}, "shares_at_the_fermi_level_percent": {"In 5p": 58, "Ca 3d": 21, "In 5s": 13, "the rest": 8}, "states_at_the_fermi_level_per_eV_per_atom_of_its_element": {"Ca 3d": 0.37, "In 5s": 0.08, "In 5p": 0.34}}, "ground_state": {"method": "r²SCAN", "program": "our DFT code", "energy_above_hull_meV_per_atom": 93, "magnetic_order": "none"}, "notes_on_the_results": {"notes": ["Within 1.5 eV of the Fermi level the density of states, per eV and atom and averaged over about 0.1 eV, is highest (0.53) at +1.05 eV. Within 1.5 eV of the Fermi level it is lowest (0.35) at −0.65 eV."]}, "run_times": {"this_property": ["Our DFT code, r²SCAN single point with density of states, 2 runs (9 atoms, 250 k-points, 1,539-point k-mesh for the density of states): 13 to 22 s each on 16 vCPUs (Intel Xeon).", "Of these, the runs added for the analysis of the shells (methods run: r²SCAN) used 5.9 vCPU-minutes.", "Of these, the runs added for the analysis of the Fermi level (methods run: r²SCAN) used 3.5 vCPU-minutes.", "A calculation may also rest on runs that weren't added for it."]}}